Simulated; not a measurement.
{"formula": "Bi4GeSe7", "space_group": "P-3m1", "property": "electronic permittivity and Born charges", "method": {"name": "HSE06 perturbation theory, with the ions held, on the structure from r²SCAN+rVV10", "program": "dft", "known_error": "In our tests of HSE06 on 19 crystals without moments, the electronic permittivity was typically 2% from the measured one, and at worst 35% too low."}, "notes": ["The structure's stability wasn't tested in HSE06.", "The remaining notes are on the crystal's structure and ground state.", "The ground state's two gaps alone don't show whether spin–orbit coupling has inverted the bands.", "Without spin–orbit coupling, the gap in r²SCAN+rVV10 of a compound of Pb, Bi or Po can be far wider than the real one, as it is in PbTe and Bi₂Te₃.", "With spin–orbit coupling a gap in r²SCAN+rVV10 is usually too narrow, unless the bands are inverted, so it needn't be nearer the real one than the gap without."], "caution": "Some of these results are doubtful; see the notes after them.", "values": {"electronic_permittivity": null, "refractive_index": null, "principal_refractive_indices": null, "birefringence": null, "reflectance_below_the_gap": null, "electronic_polarisability_Å3_per_formula_unit": null, "electronic_permittivity_tensor": null, "born_charges_e": null}, "structure": {"cell": {"a": 4.114, "c": 22.829}, "sites": [["Bi", "2d", "1/3", "2/3", 0.1541], ["Bi", "2d", "1/3", "2/3", 0.4148], ["Ge", "1a", 0, 0, 0], ["Se", "1b", 0, 0, 0.5], ["Se", "2c", 0, 0, 0.2228], ["Se", "2d", "1/3", "2/3", 0.654], ["Se", "2d", "1/3", "2/3", 0.9321]], "relaxed_in": "r²SCAN+rVV10", "starting_structure": "a calculated one from the Alexandria database"}, "ground_state": {"method": "r²SCAN+rVV10", "program": "dft", "energy_above_hull_meV_per_atom": 16, "magnetic_order": "none"}, "notes_on_the_results": {"notes": ["The numbers that follow are only as calculated, and are too unsure to count as results. The response to a field didn't converge with the k-points of our usual mesh, and no finer one was run.", "Electronic permittivity ε∞, with the ions held: 17.07 in the plane of a and b and 11.63 along c, with a mean of 15.25. Well below the gap and above the vibrations, the mean gives a refractive index of 3.906, and the birefringence is 0.721, with the lower index for a field along c.", "Born charges in e, as means over directions, with their range over an element's sites: Bi +5.30 to +5.54, Ge +5.15, Se −4.84 to −3.06.", "Where the gap without exact exchange is narrow or closed, as it is here, HSE06's electronic permittivity can be far off.", "Spin–orbit coupling more than halves the gap in r²SCAN+rVV10, so these values, which leave it out, may be far off."]}, "run_times": {"this_property": ["HSE06 single point (12 atoms, 27 k-points): 42 s on 16 vCPUs (AMD EPYC).", "HSE06 DFPT permittivity and Born charges with their ground state (12 atoms, 27 k-points): 7.3 min on 32 vCPUs (AMD EPYC).", "Together these used 4.1 vCPU-hours."]}}